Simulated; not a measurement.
{"formula": "Si2SeS3", "space_group": "Cm", "property": "point defect", "of": {"defect": "N on S's site", "site": ["S", "2a", 0.6164, 0, 0.3186]}, "method": {"name": "r²SCAN+rVV10 supercell at one k-point, searched from several starting structures in PBEsol, corrected for its size, and set against HSE06's band edges", "program": "VASP 6.6.1, with our DFT code for the band edges and the permittivity, and pydefect 0.10.1 for the correction", "known_error": "Twenty-four acceptors' levels were 0.26 eV from measured ones on average, and mostly too deep, and localised holes were up to 0.8 eV too deep; formation energies were 0.5 eV off for Schottky and Frenkel pairs, nearly all in halides, and a like calculation of neutral oxygen vacancies was 0.8 eV off."}, "notes": ["N₂ is taken as no richer than at 1000 K and 1 bar, and all else is at 0 K.", "The remaining notes are on the crystal's structure and ground state.", "The gap in r²SCAN+rVV10 is typically 20 to 30% too narrow, by our tests."], "caution": "Some of these results are doubtful; see the notes after them.", "values": {"host_band_gap_eV": 3.49, "stable_charges": [0, -1], "further_charges_may_be_stable": true, "transition_levels": [{"charges": "0/-1", "above_valence_band_eV": 1.62, "below_conduction_band_eV": 1.87, "kind": "hole localised at the defect"}], "formation_energy_with_fermi_level_at_valence_band_top_eV": {"0": 2.42, "-1": 4.04}, "formation_energy_with_fermi_level_in_mid_gap_eV": 2.29, "growth_for_these_energies": {"favours_the_defect": "most", "chemical_potentials_from_elements_at_0_K_eV": {"N": -1.22, "S": -0.37}, "in_equilibrium_with": ["the phases into which the crystal would decompose, in its place", "elemental Se", "solid SiS₂ from the Materials Project", "solid SiSe₂ (structure by analogy)", "solid Si₃N₄ from the Materials Project"]}, "unpaired_electrons": {"0": 1, "-1": 0}, "capture_of_a_carrier": {"charge_before": 0, "captures": "electron", "zero_phonon_line_eV": 1.87, "relaxation_energy_eV": 0.73, "mean_phonon_energy_meV": 53, "huang_rhys_factor": 13.9, "classical_barrier_to_nonradiative_capture_eV": 0.44, "emission_peak_if_radiative_eV": 1.14, "emission_width_at_300_K_eV": 0.53}}, "structure": {"cell": {"a": 11.173, "b": 5.597, "c": 5.618, "beta": 119.97}, "sites": [["Si", "4b", 0, 0.2472, 0], ["Se", "2a", 0.3722, 0, 0.6461], ["S", "2a", 0.1181, 0, 0.9115], ["S", "2a", 0.6164, 0, 0.3186], ["S", "2a", 0.8865, 0, 0.1012]], "relaxed_in": "r²SCAN+rVV10", "starting_structure": "a calculated one from the Open Quantum Materials Database"}, "ground_state": {"method": "r²SCAN+rVV10", "program": "our DFT code", "energy_above_hull_meV_per_atom": 13, "magnetic_order": "none"}, "notes_on_the_results": {"notes": ["Charges from +1 to −1 were calculated, in a supercell of 48 atoms whose images lie 11.2 Å apart. There, at one mean-value k-point, away from Γ, VASP relaxed eleven defect structures with PBEsol, and then, with r²SCAN+rVV10, the best at each charge that the defect held. A relaxation stops, often at its first step in the second functional, once it is predicted to gain under 4 meV more in the first or 8 meV in the second, and that gain is counted. One that runs out of steps may have up to 50 meV left. The size correction (after Kumagai and Oba) uses a static permittivity of 3.7 to 8.0 by axis. Of three sites it is on the one that is lowest at a charge of −1, by 0.04 and 0.08 eV in PBEsol. Its other charges were started only there, and on another site its levels may differ.", "Aligned by the mean electrostatic potential, HSE06's valence-band top lies 0.41 eV below r²SCAN+rVV10's, and its conduction-band bottom 0.29 eV above r²SCAN+rVV10's, whose gap is 2.79 eV with the supercell's settings. Unless it is said below, a deep level stays put while those edges move, so its depth changes by that edge's shift.", "At the level (0/−1) the hole is localised on and around one N (one with 2 Si neighbours). Its energy is taken from the orbital that it empties, in the distorted cell with that orbital filled, since r²SCAN would spread it out, and moves with the valence-band top from r²SCAN to HSE06. It isn't known whether the defect can turn positive, since no starting structure put a second hole into the first one's distortion.", "At a charge of −1, it has 2 Si at 1.68 Å, where S had 2 Si at 2.14 Å, and lies 0.5 Å off the site. At a charge of 0 the defect has the localised hole. 56% of its orbital is on one N, with 33% on one Se nearby. The N's 2 bonds to Si, of 1.68 Å, lengthen by 0.02 Å. The angle between those two bonds opens from 98° to 110°.", "These energies put the crystal 13 meV per atom above its competing phases of other formulas, which is within the functional's error, so it is taken as level with them, which narrows the chemical potentials' range or fixes them.", "At a charge of 0 the defect can capture an electron from the conduction-band bottom, which frees 1.87 eV. The atoms then move, by 3.0 amu^½ Å in mass-weighted distance, and give 0.73 eV to phonons, so the emission peaks at 1.14 eV. Of that relaxation, 0.09 eV is the correction for the cell's size, mostly for the ions' polarisation beyond it. The motion and its forces are only those within the cell. By the forces that set off that motion, the phonons' mean energy is 53 meV, and so the Huang–Rhys factor is 14. That makes the band 0.46 eV wide at half its height in the cold, and 0.53 eV at 300 K. The two states' parabolas cross 0.44 eV up, which is the classical barrier to capture without light. Any error in HSE06's gap passes into these energies. Stiff modes rule the phonons' mean energy, so the Huang–Rhys factor is a lower bound. In our tests in GaN, this method's emission peaks were 0.15 to 0.9 eV too low.", "Only the nearest neighbours are listed, so longer bonds may be left out. HSE06 often makes so wide a gap too narrow, by a few tenths of an eV or, in the widest, by over 2 eV, so levels may lie further from one edge or both than is given, and one just inside the true gap may be missed. The edges' error also passes into the formation energies of charged states, and of those with a shallow or localised carrier."]}, "run_times": {"this_property": ["Our DFT code, r²SCAN single point, 2 runs (6 atoms): 8 s (4×4×4 k-mesh) and 14 s (245 k-points) on 4 vCPUs (AMD EPYC).", "Our DFT code, r²SCAN single point with band energies, 4 runs (6 atoms): from 8 s (4×4×4 k-mesh, bands at 10 k-points) to 18 s (4×4×4 k-mesh, bands at 132 k-points) on 4 vCPUs (AMD EPYC), summing to 46 s.", "Our DFT code, HSE06 single point with band energies (6 atoms, 4×4×4 k-mesh, bands at 2 k-points): 34 s on 16 vCPUs (AMD EPYC).", "Our DFT code, r²SCAN DFPT Γ-point phonons, permittivity and Born charges with their ground state (6 atoms, 4×4×4 k-mesh, further k-points of its own for the field's response): 16 s on 16 vCPUs (AMD EPYC).", "pydefect, finite-size charge corrections, 19 runs: 2 to 3 s each on 4 vCPUs, summing to 44 s.", "Its runs, timed or not, include those on the perfect crystal, and any on an element, but not those behind its hull of competing phases."]}}